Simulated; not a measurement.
{"formula": "BaNb2V2O11", "space_group": "R-3m", "property": "surface energy and band edges", "of": {"face": "(1 0 -1 7)", "terminations": ["O, with 3 O at 1.12 Å beneath it as cut", "O, with O at 0.37 Å and 3 O at 1.12 Å beneath it as cut"]}, "method": {"name": "r²SCAN on a slab", "program": "dft"}, "notes": ["The cut isn't flat, but goes round some atoms.", "The cut breaks 9.8 Ba–O (2.82 to 3.21 Å) and 3.7 Nb–O (1.90 to 2.05 Å) bonds per nm², for the two new faces together.", "The slab's two sides differ, so its energy and stress are their means, and any pair of numbers is in the order of the terminations.", "The slab is bare and stoichiometric. A learned potential (PET-OMat) chose its cut.", "The remaining notes are on the crystal's structure and ground state.", "In our tests on thirteen oxides of pentavalent V, the gap in r²SCAN was from 13% narrower than the measured one to 30% wider, and more often wider."], "caution": "Some of these results are doubtful; see the notes after them.", "structure": {"cell": {"a": 5.556, "c": 28.258}, "sites": [["Ba", "3a", 0, 0, 0], ["Nb", "6c", 0, 0, 0.1306], ["V", "6c", 0, 0, 0.3982], ["O", "6c", 0, 0, 0.3402], ["O", "9d", 0.5, 0, 0.5], ["O", "18h", 0.1616, 0.8384, 0.0831]], "relaxed_in": "r²SCAN", "starting_structure": "a calculated one from the Materials Project", "slab": {"atoms": 96, "thickness_A": 18.6, "surface_cell": {"a": 5.56, "b": 14.92, "gamma": 100.7}}}, "values": {"mean_surface_energy_J_per_m2": null, "ionisation_energy_eV": null, "electron_affinity_eV": null}, "ground_state": {"method": "r²SCAN", "program": "dft", "energy_above_hull_meV_per_atom": 0, "magnetic_order": "none"}, "notes_on_the_results": {"notes": ["As cut, the slab has an electric field inside, from a polar cut or from charge that passes between its sides, and it wasn't relaxed. Another termination of this face needn't have one. Such a field tilts a slab's levels, and makes its energy depend on its thickness. So its figures are unreliable, and none is given as a value."], "on_the_method": {"known_error": "None applies, since it gives no value."}}, "run_times": {"this_property": ["The learned potential PET-OMat, first guess at the structure, which DFT may not use (16 atoms): 7 s on 4 vCPUs (Intel Xeon).", "The learned potential PET-OMat, screening and relaxations of candidate slabs, 4 runs (at most 128 atoms): from 3.2 min (1 face) to 17 min (13 faces) on 16 vCPUs, summing to 37 min.", "r²SCAN relaxation in a fixed cell, 4 runs (6 k-points, cell with vacuum): from 30 s (64 atoms, 10 steps) to 2.1 min (80 atoms, 14 steps) on 16 vCPUs (AMD EPYC), summing to 4.7 min.", "r²SCAN single point, 4 runs: from 18 s (16 atoms, 64 k-points) to 68 s (64 atoms, 12 k-points, cell with vacuum) on 4 vCPUs, summing to 2.2 min.", "r²SCAN single point, 8 runs: from 18 s (48 atoms, 6 k-points, cell with vacuum) to 7.1 min (96 atoms, 40 k-points, cell with vacuum) on 16 vCPUs, summing to 13 min.", "r²SCAN single point with band energies, 2 runs (12 k-points, bands at 18 k-points, cell with vacuum): 96 s (96 atoms) and 1.7 min (80 atoms) on 16 vCPUs (AMD EPYC).", "r²SCAN single point with band energies (16 atoms, 32 k-points, bands at 1 k-point): 6 s on 4 vCPUs (AMD EPYC).", "HSE06 single point (16 atoms, 32 k-points): 32 s on 16 vCPUs (Intel Xeon).", "HSE06 single point (64 atoms, 6 k-points, cell with vacuum): 25 min on 16 vCPUs (AMD EPYC).", "HSE06 single point (48 atoms, 6 k-points, cell with vacuum): 61 s on 16 vCPUs (AMD EPYC).", "r²SCAN single point, 3 runs: from 73 s (16 atoms, 810 k-points) to 7.4 min (128 atoms, 30 k-points, cell with vacuum) on 16 vCPUs (AMD EPYC), summing to 12 min.", "r²SCAN single point (16 atoms, 80 k-points): 19 s on 4 vCPUs (AMD EPYC).", "Together these used 26 vCPU-hours.", "These runs were for 4 cuts of its faces together."]}}